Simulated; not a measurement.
{"formula": "Sc8TiGa2", "space_group": "C2/m", "property": "orbital make-up of the electronic states", "method": {"name": "r²SCAN, with Löwdin's projections of the states", "program": "our DFT code", "known_error": "In our tests on 61 crystals, our DFT code and VASP agreed within 0.05 eV on a centre and 1 point on a share nine times in ten, but another choice of orbitals often changes a share by 10 to 60% of itself, and typically moves a centre by 0.1 eV, or by 0.3 for an early metal's d and 0.7 for a metal's p."}, "notes": ["Our DFT code projects the states on free atoms' orbitals, made orthogonal by Löwdin's method, and our own script averages over energy, so counts and shares are approximate.", "A shell's centre is the mean energy of the middle 80% of its filled states, over all its element's atoms, and its marks are the means around their 10% and 90% points. Its count includes its share of the bonds, so a formally empty shell has one too.", "Energies are from the Fermi level, and states are counted down to −17 eV. A shell may have gaps between its marks, so its centre is a mean and needn't be a level. Weight in a distant band can pull a mark far out, and the centre too.", "Densities of states are of both spins, and are converged to about 5%, except beside narrow peaks and in dips. Those at the Fermi level are averaged over about 0.1 eV, so beside a steep edge they take in its tail.", "The rest of the states lies in shells that aren't named, such as most elements' outer s, or in no orbital, as between the atoms. Most metals' empty p shells aren't projected on, so their neighbours' counts and shares take in part of that weight.", "The d shell of Sc is wide enough to take in part of the neighbours' states, so its weight in the filled states and at the Fermi level can be too high.", "The remaining notes are on the crystal's structure and ground state.", "r²SCAN can give a metal moments that are too large, or that the real one lacks, and can choose the wrong order."], "values": {"filled_shells": {"Sc 3d": {"electrons_per_atom": 1.8, "centre_eV": -1.04, "lower_mark_eV": -2.9, "upper_mark_eV": -0.2}, "Ti 3d": {"electrons_per_atom": 2.9, "centre_eV": -0.87, "lower_mark_eV": -1.8, "upper_mark_eV": -0.2}, "Ga 4s": {"electrons_per_atom": 1.3, "centre_eV": -6.37, "lower_mark_eV": -7.5, "upper_mark_eV": -3.5}, "Ga 4p": {"electrons_per_atom": 2.8, "centre_eV": -2.0, "lower_mark_eV": -3.8, "upper_mark_eV": -0.6}}, "states_at_the_fermi_level_per_eV_per_atom": 0.87, "mean_states_per_eV_per_atom_in_ranges_from_the_fermi_level": {"−1.5 to 0 eV": 1.07, "−0.3 to 0 eV": 1.07, "0 to 0.3 eV": 0.76, "0 to 1.5 eV": 1.19}, "shares_at_the_fermi_level_percent": {"Sc 3d": 68, "Ti 3d": 11, "Ga 4p": 7, "the rest": 14}, "states_at_the_fermi_level_per_eV_per_atom_of_its_element": {"Sc 3d": 0.81, "Ti 3d": 1.04, "Ga 4s": 0.012, "Ga 4p": 0.34}}, "structure": {"cell": {"a": 14.83, "b": 4.795, "c": 7.632, "beta": 117.26}, "sites": [["Sc", "4i", 0.1045, 0, 0.4591], ["Sc", "4i", 0.1828, 0, 0.9511], ["Sc", "4i", 0.3531, 0, 0.794], ["Sc", "4i", 0.4446, 0, 0.27], ["Ti", "2a", 0, 0, 0], ["Ga", "4i", 0.2792, 0, 0.3597]], "relaxed_in": "r²SCAN", "starting_structure": "a calculated one from the Alexandria database"}, "ground_state": {"method": "r²SCAN", "program": "our DFT code", "energy_above_hull_meV_per_atom": 87, "magnetic_order": "antiferromagnetic"}, "notes_on_the_results": {"notes": ["Within 1.5 eV of the Fermi level the density of states, per eV and atom and averaged over about 0.1 eV, is highest (1.53) at +1.40 eV. Within 1.5 eV of the Fermi level it is lowest (0.75) at +0.10 eV."]}, "run_times": {"this_property": ["Our DFT code, r²SCAN single point with density of states (22 atoms, 120 k-points, 630-point k-mesh for the density of states, spin-polarised): 5.8 min on 16 vCPUs (AMD EPYC)."]}}